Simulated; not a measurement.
{"fragment": "C6H6", "formula": "C6H6", "abbreviations": {"C6H6": "benzene, C6H6"}, "face": "W(110)", "about": "Part of a network of reactions for the thermal atomic layer deposition of W on itself. The slab was cut from the crystal at rev-vdW-DF2's lattice (a = 3.172 Å), and is 6.7 Å thick, with its lowest 50% of atoms held. In rev-vdW-DF2's tests of this slab with Cl, CO and an adatom, a finer k-mesh than the energies' moved an energy of adsorption by up to 0.04 eV (2.1%), a wider cell (where the site was the same) by 0.010 eV (0.5%), and more held layers by 0.02 eV (0.8%), where the percentages are of those energies' mean size.", "method": "Plane-wave PAW DFT. rev-vdW-DF2 made the structures and vibrations, from starts that learned potentials proposed, and r²SCAN+rVV10, optB88-vdW and RPBE are single points on those structures. optB88-vdW is close kin to rev-vdW-DF2, so their agreement shows little, and RPBE has no dispersion, so it binds large fragments too weakly. A star marks what is adsorbed. Each fragment is alone in its cell on a clean face, where a film that grows is crowded and rough. Energies are electronic, with no zero-point energy unless they say so. The slab is W64, with its lowest 32 atoms held, in a cell of 1.14 nm² by 22.5 Å, with a dipole correction. Its k-mesh is 3×3 for structures and 3×3 for energies, which are extrapolated from a Gaussian smearing of 0.2 eV. Each energy had a search for lower electronic states. rev-vdW-DF2's also tested for a magnet, and the other methods have spin only where it found one. Free molecules and solids were relaxed in rev-vdW-DF2 too, in cells and meshes of their own, and each method has one cutoff for them and the slab. Atoms count as bonded within 1.22 times the sum of their covalent radii plus 0.1 Å, and hollows of different stacking aren't told apart. Wavenumbers are with the slab held still, so by the reduced mass the stretch of a bond to one of its atoms is too low, by up to about half where that atom is much the lighter.", "search": "The learned potential PET-MAD relaxed 112 starts, which were made by docking it at random sites. It then tried 96 changes to the lowest. Another learned potential relaxed 144 more starts. DFT relaxed 4 of the proposed structures.", "known_errors": ["Against 9 binding energies of H, O and small molecules on Ru, Rh and Ir, derived from measurements, the mean absolute error was 0.33 eV (29% of the mean size) in rev-vdW-DF2, 0.49 (43%) in r²SCAN+rVV10, 0.33 (29%) in optB88-vdW and 0.29 (25%) in RPBE. In rev-vdW-DF2, all of them were too strong. RPBE's error is mostly that of NH₃ and two alkanes, which it binds too weakly or not at all. In rev-vdW-DF2, 7 differences between them of over 0.2 eV (0.61 on average) were 25% off, and 100% had the right sign. So rev-vdW-DF2 missed our pass mark (0.2 eV and 25%, with differences under 50% off and 85% right in sign). Trends between faces are barely tested. No measured case had a halogen, a precursor or a large ligand, or was on Mo or a compound.", "A random 75 early fragments were searched again, about three times as hard and from another seed. In rev-vdW-DF2 that found a state over 0.1 eV lower (3% of a mean formation energy) in 6 of them, by at most 0.8 eV. The larger ones among them had had about 50 to 65 starts on PET-MAD, where later ones have 112."], "first_starts_that_became_something_else_on_PET-MAD": {"cyclo[CCHCHCHCHCH]* + H*": 9, "cyclo[CCCHCHCHCH]* + 2 H*": 2}, "adsorption_energy_eV": {"reaction": "C6H6(g) → C6H6*", "rev-vdW-DF2": -2.53, "r²SCAN+rVV10": -2.95, "optB88-vdW": -2.29, "RPBE": -0.97, "range": "1.98 eV, 91% of their mean size (0.66 eV without RPBE)", "signs": "agree"}, "formation_energy_eV": {"reaction": "6 CH4(g) → C6H6* + 9 H2(g)", "rev-vdW-DF2": 3.83, "r²SCAN+rVV10": 4.32, "optB88-vdW": 3.99, "RPBE": 6.02, "range": "2.19 eV, 48% of their mean size (0.49 eV without RPBE)", "signs": "agree"}, "desorption": {"about": "Whole, by detailed balance with an ideal gas, assuming that every collision sticks with no barrier, on 15 sites a nm². It may react sooner. The adsorbate's atoms vibrate harmonically on a rigid slab, with imaginary modes and those under 50 cm⁻¹ raised to that, which understates the entropy of what is loosely bound.", "°C": [200, 300, 400], "rev-vdW-DF2_zero_point_change_on_adsorbing_eV": -0.1, "free_energy_of_adsorption_at_10_Pa_eV": {"rev-vdW-DF2": [-1.35, -1.09, -0.84], "r²SCAN+rVV10": [-1.77, -1.51, -1.25], "optB88-vdW": [-1.11, -0.85, -0.59], "RPBE": [0.21, 0.47, 0.72]}, "log10_rate_constant_per_s": {"rev-vdW-DF2": [-10.4, -5.7, -2.4], "r²SCAN+rVV10": [-14.9, -9.3, -5.5], "optB88-vdW": [-7.8, -3.5, -0.6], "RPBE": [6.2, 8.0, 9.3], "range": [21.1, 17.3, 14.8], "range_without_RPBE": [7.1, 5.8, 4.9]}}, "in_rev-vdW-DF2": {"bonded": "C to 2 W (×2); C to 1 W (×3); C to 3 W", "bonds_to_the_slab_Å": {"C1–W(s)": [2.55, 2.67], "C3–W(s)": [2.2], "C5–W(s)": [2.55, 2.67], "C7–W(s)": [2.22], "C9–W(s)": [2.44, 2.63, 2.63], "C11–W(s)": [2.22]}, "own_bonds_Å": {"C1–C3": 1.46, "C3–C5": 1.46, "C5–C7": 1.43, "C7–C9": 1.47, "C1–C11": 1.43, "C9–C11": 1.47}, "bader_charge_e": -0.97, "bader_charges_e": {"C1": -0.17, "C3": -0.22, "C5": -0.17, "C7": -0.2, "C9": -0.28, "C11": -0.2}, "work_function_eV": {"clean": 5.02, "with_it": 4.27}, "d_band_centre_of_the_bonded_atoms_when_clean_eV": 0.0, "largest_move_of_a_slab_atom_Å": 0.14, "wavenumbers_cm-1": "88 142 145 215 241 265 493 499 531 542 600 671 679 720 830 849 866 872 914 916 991 1041 1083 1102 1229 1294 1319 1338 1340 1389 2770 3014 3016 3065 3075 3076", "poses_and_their_eV_above_it_on_the_structures_mesh": [["C to 2 W (×2); C to 1 W (×3); C to 3 W", 0.0], ["C to 1 W (×2); C to 2 W (×4)", 0.19], ["C to 1 W (×4); C to 2 W (×2)", 0.32]], "structure_Å": "C1 0.00 0.00 2.26; H2 0.95 0.43 2.60; C3 -0.10 -1.45 2.32; H4 0.68 -2.01 2.85; C5 -1.44 -2.04 2.27; H6 -1.53 -3.08 2.60; C7 -2.62 -1.23 2.26; H8 -3.52 -1.58 2.76; C9 -2.45 0.20 1.98; H10 -3.34 0.83 2.26; C11 -1.16 0.84 2.26; H12 -1.13 1.81 2.76; W(s) -0.82 1.01 0.08; W(s) 0.11 -1.61 0.13; W(s) -2.67 -1.60 0.08; W(s) -3.61 1.03 0.01"}, "run_times": ["a search for a fragment's poses with the learned potential PET-MAD (76 atoms): 425 s on 16 vCPUs (AMD EPYC).", "relaxations with a learned potential, and not DFT (76 atoms): 15 s on one shared H100.", "rev-vdW-DF2 relaxation of a slab, 5 runs (64 to 76 atoms): 78 to 381 s each on 16 vCPUs (AMD EPYC, Intel Xeon).", "rev-vdW-DF2 single point on a slab, with a search for lower electronic states, 3 runs (64 to 76 atoms): 35 to 337 s each on 16 vCPUs (AMD EPYC).", "r²SCAN+rVV10 single point on a slab, with a search for lower electronic states, 2 runs (64 to 76 atoms): 193 to 196 s each on 16 vCPUs (AMD EPYC, Intel Xeon).", "optB88-vdW single point on a slab, with a search for lower electronic states, 2 runs (64 to 76 atoms): 75 to 169 s each on 16 vCPUs (AMD EPYC, Intel Xeon).", "RPBE single point on a slab, with a search for lower electronic states, 2 runs (64 to 76 atoms): 36 to 110 s each on 16 vCPUs (AMD EPYC, Intel Xeon).", "rev-vdW-DF2 force constants of an adsorbate by finite differences in the DFT code, 2 runs (76 atoms): 1,057 to 2,337 s each on 16 vCPUs (AMD EPYC, Intel Xeon)."]}